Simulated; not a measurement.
{"formula": "Sc2TeSe", "space_group": "P-6m2", "property": "band gap", "method": {"name": "HSE06, without phonons or spin–orbit coupling", "program": "dft", "known_error": "In our tests HSE06 closed several narrow gaps, of up to 0.3 eV, and an optical one of 0.75 eV. A zero can also be false where the real crystal has a lower symmetry."}, "notes": ["The calculation keeps the crystal's symmetry, so it could miss a gap that needs orbitals or charges to order, or atoms to pair."], "caution": "The crystal's structure or ground state is in some doubt; see the notes after the results.", "structure": {"cell": {"a": 3.957, "c": 6.813}, "sites": [["Sc", "2g", 0, 0, 0.2673], ["Te", "1c", "1/3", "2/3", 0], ["Se", "1f", "2/3", "1/3", 0.5]], "relaxed_in": "r²SCAN", "starting_structure": "a calculated one from the Open Quantum Materials Database"}, "values": {"band_gap_eV": 0.0, "band_gap_with_spin_orbit_eV": null}, "ground_state": {"method": "r²SCAN", "program": "dft", "energy_above_hull_meV_per_atom": 66, "band_gap_eV": 0.0, "band_gap_with_spin_orbit_eV": 0.0, "magnetic_order": "none"}, "notes_on_the_results": {"notes": ["HSE06 with spin–orbit coupling wasn't run, since so plain a metal would have no gap with it either.", "The remaining notes are on the crystal's structure and ground state.", "The crystal lies 66 meV per atom above another structure of this formula, one built by analogy with a form of Sc₂CTe, in space group P6_3/mmc."]}, "run_times": {"this_property": ["HSE06 single point with band energies (4 atoms, 196 k-points, bands at 10 k-points): 30 s on 16 vCPUs (AMD EPYC)."]}}